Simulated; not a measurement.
{"formula": "ScZnAlSn", "space_group": "Pmmm", "property": "Bader charges", "method": {"name": "r²SCAN, with Bader's analysis of the density", "program": "our DFT code", "known_error": "In our tests on over 100 crystals, our DFT code's and VASP's mean charges of an element differed by 0.01 e in the median, and by about 0.3 e at most, in perchlorates, where our DFT code's match a calculation with all the electrons."}, "notes": ["A Bader charge is not an oxidation state: in a salt it's usually smaller, and in an alloy it also counts how the atoms share the space.", "Our own script averages the atoms' charges, and gives any maximum of the density on a bond between two like atoms of a non-metal or metalloid to those atoms.", "Electrons between the atoms, as in an electride, count as an atom's unless the density has a maximum there.", "The values leave out spin–orbit coupling.", "The remaining notes are on the crystal's structure and ground state.", "r²SCAN puts grey tin, the reference for Sn, about 0.1 eV per atom too far below white tin, the metal (against the real difference in Mehl et al., arXiv:2010.07168). So a metal's formation energy can be about 0.1 eV too high for each Sn atom, as our fit to measured intermetallics also finds, with a wide scatter. That changes its energy above the hull only where elemental Sn is a competing phase."], "values": {"mean_charges_e": {"Sc": 1.35, "Zn": -0.42, "Al": 0.07, "Sn": -1.0}, "mean_basin_volumes_Å3": {"Sc": 11.8, "Zn": 18.1, "Al": 17.6, "Sn": 26.8}}, "structure": {"cell": {"a": 4.18, "b": 4.207, "c": 4.229}, "sites": [["Sc", "1a", 0, 0, 0], ["Zn", "1g", 0, 0.5, 0.5], ["Al", "1f", 0.5, 0.5, 0], ["Sn", "1d", 0.5, 0, 0.5]], "relaxed_in": "r²SCAN", "starting_structure": "a calculated one from the Alexandria database"}, "ground_state": {"method": "r²SCAN", "program": "our DFT code", "energy_above_hull_meV_per_atom": 58, "magnetic_order": "none"}, "run_times": {"this_property": ["Our DFT code, r²SCAN single point with Bader charges (4 atoms, 2,662 k-points): 25 s on 4 vCPUs (AMD EPYC)."]}}